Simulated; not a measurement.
{"formula": "Ba2FeGe2O7", "space_group": "P-42_1m", "property": "refractive index and optical absorption", "method": {"name": "r²SCAN+U by independent particles, moved to HSE06's gap, without excitons, local fields, phonons or spin–orbit coupling", "program": "dft", "known_error": "We have no test on magnets, and in our tests on 54 other crystals with direct gaps over 1.2 eV, it missed the refractive index measured below the gap by 3% on average."}, "notes": ["In a magnet one shift for all transitions is crude, and those within an ion's own shell, which colour many such crystals, are missing.", "The onsets share the error of HSE06's gap. In our tests on 44 magnetic insulators of 3d metals, HSE06 missed the measured gap, mostly an edge of absorption, by 0.7 eV on average, and was usually too wide.", "The remaining notes are on the crystal's structure and ground state.", "In our tests on oxides, the gap in r²SCAN with a U missed measured ones by 0.5 eV on average, and was about as often too wide as too narrow.", "r²SCAN+U can choose the wrong magnetic order, or give one to a crystal that really has none."], "caution": "The crystal's structure or ground state is in some doubt; see the notes after the results.", "structure": {"cell": {"a": 8.516, "c": 5.493}, "sites": [["Ba", "4e", 0.1662, 0.6662, 0.4921], ["Fe", "2a", 0, 0, 0], ["Ge", "4e", 0.3615, 0.8615, 0.0351], ["O", "2c", 0, 0.5, 0.8419], ["O", "4e", 0.3642, 0.8642, 0.7209], ["O", "8f", 0.0793, 0.1879, 0.8187]], "relaxed_in": "r²SCAN+U (U = 2.5 eV on Fe)", "starting_structure": "a calculated one from the Materials Project"}, "values": {"refractive_index_at_long_wavelengths": 1.78, "electronic_permittivity": 3.16, "refractive_index_at_589_nm": 1.81, "refractive_index_at_589_nm_by_polarisation": {"across c": 1.8, "along c": 1.83}, "birefringence_at_long_wavelengths": 0.027, "birefringence_at_589_nm": 0.026, "abbe_number": null, "onset_of_direct_absorption_at_1_per_μm_eV": 3.87, "onset_above_band_gap_eV": 1.41, "onset_of_direct_absorption_at_10_per_μm_eV": 5.8, "direct_absorption_at_589_nm_per_μm": 0, "efficiency_of_an_ideal_solar_cell_0.5_μm_thick_by_direct_absorption_percent": 2.3}, "ground_state": {"method": "r²SCAN+U", "program": "dft", "energy_above_hull_meV_per_atom": 0, "magnetic_order": "antiferromagnetic"}, "notes_on_the_results": {"notes": ["Every transition is moved up by 0.57 eV, which makes the least direct gap 2.49 eV, as in HSE06. The band gap in HSE06 is 2.47 eV, and without phonons nothing is absorbed between the two.", "The transition across r²SCAN+U's least direct gap, at Γ, is forbidden or nearly so: its Kane energy 2|p|²/m is under 0.01 eV. The first transition at that point whose mean Kane energy is 1 eV or more lies 1.90 eV higher.", "Direct absorption that is under 1 per μm, but can still matter in a thick piece, begins at the least direct gap of 2.49 eV.", "Some polarisation reaches 1 per μm at 3.85 eV, and at 4.00 eV all of them do, a spread of 0.15 eV. By axis, it is first reached at 3.85 eV across c and 3.93 eV along c. In between, the strongest absorption falls back to 0.91 per μm, at 3.93 eV.", "Up to 9 eV, the mean ε₂, smoothed, has a peak of 3.0 at 8.1 eV.", "The mean index rises by 0.0274 from 656 to 486 nm, for an Abbe number of 29.6, which doesn't count, since the crystal absorbs at or near those wavelengths.", "Sunlight (AM1.5G) offers 6.6 mA/cm² above the band gap of 2.47 eV, of which a film 500 nm thick on a mirror, with no reflection at its front, absorbs 1.2. With only the radiative loss of a perfect absorber with that gap, a film's efficiency would be 2.3%.", "The remaining notes are on the crystal's structure and ground state.", "The lowest calculated mixture of competing phases rests on the fitted energy of Fe, with which that metal's compounds are usually off by 0.1 eV for each of its atoms, and seldom by over 0.3. Alloys and other metal-rich compounds of Fe are left out in r²SCAN+U, and one of them might lower the mixture."]}, "run_times": {"this_property": ["HSE06 single point (24 atoms, 16 k-points, spin-polarised): 49 s on 16 vCPUs (Intel Xeon).", "r²SCAN+U single point with independent-particle optics, 2 runs (24 atoms, 90 k-points, spin-polarised): 1.8 min (1 k-point for the optics, 66 empty bands) and 11 min (111 empty bands) on 16 vCPUs.", "Together these used 3.7 vCPU-hours."]}}